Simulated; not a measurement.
{"material": "amorphous Hf₃₃Al₂₅La₂₃Ti₁₉ oxide", "nominal_atomic_percent": {"Al": 9.06, "Hf": 11.96, "La": 8.33, "O": 63.77, "Ti": 6.88}, "how_its_cells_were_made": "The learned potential PET-MAD-S 1.6 cooled 6 melts of about 101 atoms (starting temperature 4100 to 4500 K) at 91 to 98 K/ps, with its pressure corrected to DFT's, to 45% of their starting temperature, and then to 300 K in a few ps. VASP, in r²SCAN+rVV10 without spin, then relaxed each glass's atoms and volume at 0 K. Springs kept the hot anions from pairing. So fast a quench leaves more disorder than a real glass has, and the composition may really crystallise or unmix.", "cell": "Number 2 of 6. One cell's values scatter about the glass's.", "atoms_in_the_cell": {"Al": 10, "Hf": 12, "La": 8, "O": 65, "Ti": 7}, "structure": {"method": "A learned potential's quench, last relaxed in r²SCAN+rVV10 by our DFT code.", "cubic_cell_side_angstrom": 10.897, "positions_angstrom": {"Al": [[10.83, 6.4, 9.79], [8.51, 4.75, 3.93], [10.76, 5.58, 1.8], [7.9, 6.96, 2.16], [3.48, 1.06, 4.47], [9.86, 3.07, 6.72], [0.71, 3.82, 3.95], [1.12, 8.54, 3.66], [5.75, 4.59, 2.02], [5.79, 9.94, 4.63]], "Hf": [[1.71, 1.91, 6.63], [3.94, 4.48, 4.99], [0.77, 3.74, 9.24], [8.93, 5.87, 7.28], [6.47, 1.64, 10.42], [3.97, 3.58, 8.62], [5.68, 6.67, 7.76], [2.73, 6.52, 2.19], [0.29, 0.63, 3.77], [5.0, 6.81, 10.79], [1.49, 6.1, 6.63], [1.65, 0.6, 9.66]], "La": [[8.72, 8.38, 5.16], [10.19, 8.96, 0.89], [2.85, 2.91, 1.41], [3.7, 9.99, 1.38], [7.98, 4.88, 10.34], [4.75, 10.76, 7.82], [6.28, 1.76, 2.76], [9.33, 0.7, 9.15]], "O": [[1.03, 2.3, 3.0], [2.12, 3.91, 7.44], [5.87, 3.19, 0.8], [7.5, 7.16, 6.71], [5.5, 0.29, 0.64], [9.26, 6.62, 9.1], [0.13, 2.75, 5.38], [3.32, 9.26, 6.22], [10.76, 4.94, 10.82], [4.22, 5.41, 1.26], [0.77, 7.72, 10.48], [8.12, 8.71, 2.34], [8.82, 9.42, 7.85], [8.15, 9.24, 10.61], [4.84, 3.65, 6.74], [1.19, 10.82, 7.46], [5.24, 2.11, 8.98], [3.97, 7.31, 9.0], [5.07, 5.14, 9.29], [6.09, 10.27, 2.96], [6.62, 6.05, 1.27], [2.64, 3.76, 10.1], [2.72, 0.88, 0.34], [1.71, 7.62, 5.18], [7.33, 4.03, 2.85], [1.79, 4.86, 4.94], [1.89, 0.41, 5.02], [3.84, 1.09, 2.81], [1.54, 4.87, 2.15], [7.11, 4.86, 7.78], [8.14, 2.63, 9.93], [9.22, 0.84, 4.09], [3.1, 2.59, 5.21], [6.89, 10.89, 9.04], [2.91, 8.49, 3.24], [2.92, 1.58, 8.23], [0.1, 10.37, 10.15], [5.82, 8.75, 7.82], [1.11, 5.82, 8.65], [9.86, 4.24, 8.07], [5.43, 8.27, 4.84], [5.63, 8.59, 0.66], [0.5, 2.13, 10.37], [8.68, 4.21, 5.68], [0.64, 7.23, 2.5], [7.86, 0.62, 1.03], [4.78, 0.29, 5.33], [1.51, 8.07, 7.73], [8.23, 6.48, 3.82], [3.85, 6.21, 3.81], [3.14, 7.62, 0.51], [9.29, 6.46, 1.2], [6.68, 7.08, 9.48], [10.15, 4.58, 3.23], [6.81, 2.24, 5.13], [2.96, 9.77, 9.53], [3.74, 6.31, 6.4], [8.73, 1.71, 6.97], [6.05, 5.11, 5.19], [10.43, 6.53, 6.18], [0.15, 2.18, 7.89], [0.75, 10.04, 2.54], [0.08, 9.45, 4.93], [7.28, 10.25, 5.54], [4.66, 3.73, 3.23]], "Ti": [[3.72, 7.73, 5.0], [2.38, 8.07, 9.46], [6.98, 9.86, 1.2], [1.52, 9.38, 6.41], [6.63, 3.88, 6.24], [8.06, 1.0, 5.48], [7.45, 9.0, 8.86]]}}, "density": {"method": "The volume that VASP's r²SCAN+rVV10 gave after the learned potential's quench.", "known_error": "It was 4% from the measured density (root mean square) in 45 oxide glasses and dense films.", "g_per_cm3": 6.29}, "thermal_conductivity": {"method": "Calculated by the harmonic theory of Allen and Feldman, in r²SCAN+rVV10 without spin, by our plane-wave PAW DFT code. That relaxed the cell's atoms again at its volume, to 0.003 eV/Å, and found its force constants by perturbation theory, at 500 eV and Γ. They were interpolated to 4×4×4 wavevectors, with the long-ranged forces of the Born charges. A mode's diffusivity sums its couplings to the others by the heat flux, and we gave that sum's delta function a Gaussian's standard deviation of 1.1 meV, which is four spacings of the lower half of the modes. The modes have Bose–Einstein statistics, and the structure is frozen at every temperature. Anharmonicity, the long free paths of sound waves, any electrons' heat and a film's interfaces are left out.", "known_error": "It usually reads low, and it failed its check on films. For about 55 bulk oxide glasses at room temperature, it gave a median 0.8 of the measured value, and 0.65 to 1.1 for eight in ten. About a quarter of those were measured as diffusivities, which we multiplied by our own heat capacities. For 19 oxide and nitride films the median was 0.8 too, but that range was 0.5 to 1.6, and it predicted the changes between one laboratory's films no better than assuming none. In–Zn and In–Ga–Zn oxides read 0.45 to 0.75, and no oxide of Hf or Zr could be checked. Other temperatures are nearly unchecked, and the cold values can be much lower still, as Si₃N₄'s was at 100 K.", "at_300_k_w_per_m_k": 0.838, "along_x_y_and_z_at_300_k_w_per_m_k": [0.816, 0.897, 0.8], "by_temperature_w_per_m_k": {"100 K": 0.391, "150 K": 0.554, "200 K": 0.68, "250 K": 0.771, "300 K": 0.838, "400 K": 0.921, "500 K": 0.968, "600 K": 0.997}}, "dielectric_response": {"method": "Perturbation theory in r²SCAN+rVV10 by our DFT code, on a shifted 2×2×2 mesh, with the ions' part from the harmonic modes at Γ. One soft mode can dominate that part in a cell.", "known_error": "These weren't themselves checked against measurements. In 356 oxide cells both constants were a median 2% above those of a method in VASP, whose static constant erred by about 25% against measured oxides. That one was 1.6 to 1.8 times too high for five of nine films with much La or Zr, and only 0.4 to 0.6 of the four highest measured constants, those of Nb₂O₅, SrTa₂O₆, LaLuO₃ and a bismuth borate.", "electronic_dielectric_constant": 4.07, "static_dielectric_constant": 23.5, "mean_born_charges_e": {"Al": 2.92, "Hf": 4.82, "La": 4.25, "O": -2.33, "Ti": 4.36}}, "run_times": ["r²SCAN+rVV10 relaxation, perturbation theory with a field and Allen–Feldman sums in our DFT code (102 atoms): 651 s on 16 vCPUs (AMD EPYC)."]}